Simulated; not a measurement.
{"formula": "V4AuGeN2", "space_group": "P-6m2", "property": "orbital make-up of the electronic states", "method": {"name": "r²SCAN, with Löwdin's projections of the states", "program": "our DFT code", "known_error": "In our tests on 61 crystals, our DFT code and VASP agreed within 0.05 eV on a centre and 1 point on a share nine times in ten, but another choice of orbitals often changes a share by 10 to 60% of itself, and typically moves a centre by 0.1 eV, or by 0.3 for an early metal's d and 0.7 for a metal's p."}, "notes": ["Our DFT code projects the states on free atoms' orbitals, made orthogonal by Löwdin's method, and our own script averages over energy, so counts and shares are approximate.", "A shell's centre is the mean energy of the middle 80% of its filled states, over all its element's atoms, and its marks are the means around their 10% and 90% points. Its count includes its share of the bonds, so a formally empty shell has one too.", "What a shell has below the lowest energy that is counted, as in the 2s bands of N, O and F, is left out, so its count can be short.", "Energies are from the Fermi level, and states are counted down to −12 eV, or −17 for Ge 4s. A shell may have gaps between its marks, so its centre is a mean and needn't be a level. Weight in a distant band can pull a mark far out, and the centre too.", "Densities of states are of both spins, and are converged to about 5%, except beside narrow peaks and in dips. Those at the Fermi level are averaged over about 0.1 eV, so beside a steep edge they take in its tail.", "The rest of the states lies in shells that aren't named, such as most elements' outer s, or in no orbital, as between the atoms. Most metals' empty p shells aren't projected on, so their neighbours' counts and shares take in part of that weight.", "These states are calculated without spin–orbit coupling, which would split Au 5d.", "The remaining notes are on the crystal's structure and ground state.", "r²SCAN can give a metal moments that are too large, or that the real one lacks, and can choose the wrong order."], "values": {"filled_shells": {"V 3d": {"electrons_per_atom": 3.8, "centre_eV": -2.59, "lower_mark_eV": -6.6, "upper_mark_eV": -0.4}, "Au 5d": {"electrons_per_atom": 9.6, "centre_eV": -4.79, "lower_mark_eV": -6.2, "upper_mark_eV": -2.8}, "Ge 4s": {"electrons_per_atom": 1.5, "centre_eV": -9.2, "lower_mark_eV": -12.0, "upper_mark_eV": -4.9}, "Ge 4p": {"electrons_per_atom": 2.9, "centre_eV": -3.92, "lower_mark_eV": -8.5, "upper_mark_eV": -1.5}, "N 2p": {"electrons_per_atom": 4.1, "centre_eV": -6.4, "lower_mark_eV": -7.6, "upper_mark_eV": -4.8}}, "states_at_the_fermi_level_per_eV_per_atom": 0.46, "mean_states_per_eV_per_atom_in_ranges_from_the_fermi_level": {"−1.5 to 0 eV": 0.66, "−0.3 to 0 eV": 0.53, "0 to 0.3 eV": 0.55, "0 to 1.5 eV": 0.79}, "shares_at_the_fermi_level_percent": {"V 3d": 82, "Ge 4p": 5, "N 2p": 4, "Au 5d": 3, "the rest": 5}, "states_at_the_fermi_level_per_eV_per_atom_of_its_element": {"V 3d": 0.76, "Au 5d": 0.1, "Ge 4s": 0.014, "Ge 4p": 0.17, "N 2p": 0.082}}, "structure": {"cell": {"a": 2.981, "c": 12.611}, "sites": [["V", "2g", 0, 0, 0.3399], ["V", "2h", "1/3", "2/3", 0.1761], ["Au", "1a", 0, 0, 0], ["Ge", "1d", "1/3", "2/3", 0.5], ["N", "2i", "2/3", "1/3", 0.2567]], "relaxed_in": "r²SCAN", "starting_structure": "a calculated one from the Open Quantum Materials Database"}, "ground_state": {"method": "r²SCAN", "program": "our DFT code", "energy_above_hull_meV_per_atom": 77, "magnetic_order": "ferrimagnetic"}, "notes_on_the_results": {"notes": ["Within 1.5 eV of the Fermi level the density of states, per eV and atom and averaged over about 0.1 eV, is highest (1.19) at +0.65 eV. It stays above half of that from +0.18 to +0.88 eV. Within 1.5 eV of the Fermi level it is lowest (0.44) at +0.05 eV."]}, "run_times": {"this_property": ["Our DFT code, r²SCAN single point with density of states (8 atoms, 588 k-points, 3,750-point k-mesh for the density of states, spin-polarised): 44 s on 16 vCPUs (AMD EPYC)."]}}